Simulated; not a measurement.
{"formula": "CaAg9In2", "space_group": "R-3m", "property": "pair of antisites", "of": {"defect": "two of Ag, Ca and In on each other's sites", "charge": 0}, "method": {"name": "r²SCAN supercell, relaxed in a fixed cell", "program": "dft", "known_error": "It wasn't checked against measurement; in our tests larger cells changed it by up to 0.52 eV, and may change it by more where the two atoms aren't neighbours or leave their sites."}, "notes": ["An element's sites are numbered in the order in which the structure lists them."], "values": {"energy_to_exchange_two_nearby_atoms_eV": null}, "structure": {"cell": {"a": 5.571, "c": 27.127}, "sites": [["Ca", "3a", 0, 0, 0], ["Ag", "3b", 0, 0, 0.5], ["Ag", "6c", 0, 0, 0.3338], ["Ag", "18h", 0.1645, 0.8355, 0.2481], ["In", "6c", 0, 0, 0.1416]], "relaxed_in": "r²SCAN", "starting_structure": "a calculated one from the Alexandria database"}, "ground_state": {"method": "r²SCAN", "program": "dft", "energy_above_hull_meV_per_atom": 78, "magnetic_order": "none"}, "notes_on_the_results": {"notes": ["Its energy isn't settled. A pair that lies 0.22 eV above the cheapest fails a check. Of the 13 atoms over 5.0 Å away, it moves 2 by more than the 0.5 Å that is allowed. The largest such move is Ag's 0.69 Å, so the supercell may be too small for it, or the crystal unstable. In a supercell of 48 atoms that repeats every 11.1 Å, the calculation gave 0.02 eV for the exchange of Ag3–In (3.18 Å). The swap is set against the supercell relaxed without it, which lies 0.11 eV under the undistorted crystal. A lone swap's energy in this crystal may be very different, so nothing here counts as a value. A learned potential (PET-OMat) gave DFT its first guess. Ag3–Ca (3.62 Å) doesn't count, since on relaxing one of the two atoms goes back to its own site."]}, "run_times": {"this_property": ["The learned potential PET-OMat, relaxations of a supercell with an antisite pair, 2 runs (48 atoms): 86 s (3 defect positions) and 2.0 min (10 defect positions) on 16 vCPUs.", "r²SCAN relaxation in a fixed cell, 13 runs (48 atoms, 16 k-points): from 34 s (5 steps) to 3.3 min (14 steps) on 16 vCPUs, summing to 22 min.", "r²SCAN single point, 30 runs: from 19 s (12 atoms, 784 k-points) to 11 min (48 atoms, 196 k-points) on 16 vCPUs, summing to 78 min.", "r²SCAN single point (12 atoms, 64 k-points): 6 s on 4 vCPUs (AMD EPYC).", "Together these used 28 vCPU-hours.", "Its runs, timed or not, include those on the perfect crystal."]}}